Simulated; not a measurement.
{"formula": "NiPt2Ag", "space_group": "R-3m", "property": "surface energy and work function", "of": {"face": "(1 0 -1 4)", "termination": "NiPt2Ag, with NiPt2Ag at 2.25 Å beneath it as cut"}, "method": {"name": "r²SCAN on a slab", "program": "dft", "known_error": "In our r²SCAN tests on four faces of Fe and Ni, work functions were 0.25 to 1.0 eV too low, and Fe's mean surface energy matched measurement; other magnets' are untested."}, "notes": ["The slab was started in the crystal's magnetic order, and no other was tried at the face.", "The surface stress is rough: in our test on one face of a metal, it went from 0.8 to 1.9 N/m with the mesh and the thickness.", "The moments are sizes, for each element's outermost atoms, however deep those lie. Each is within a sphere whose radius is about 0.4 of its atom's shortest bond, so a change in that bond at the face changes the value by that alone.", "The slab is bare and stoichiometric. A learned potential (PET-OMat) chose its cut and starting positions, from which r²SCAN relaxed it. A reconstruction may have been missed, and no other thickness was tried.", "The values leave out spin–orbit coupling.", "The remaining notes are on the crystal's structure and ground state.", "r²SCAN can give a metal moments that are too large, or that the real one lacks, and can choose the wrong order."], "values": {"surface_energy_J_per_m2": 1.49, "work_function_eV": 5.03, "tensile_surface_stress_averaged_over_directions_N_per_m": 2.8, "outer_atoms_move_out_from_slab_middle_A": {"Pt": -0.08, "Ni": -0.08, "Ag": 0.24}, "moment_within_spheres_of_topmost_atoms_μB": {"Ni": 1.19}, "their_moment_within_spheres_in_the_crystal_μB": {"Ni": 1.11}}, "structure": {"cell": {"a": 2.765, "c": 26.797}, "sites": [["Ni", "3a", 0, 0, 0], ["Pt", "6c", 0, 0, 0.2573], ["Ag", "3b", 0, 0, 0.5]], "relaxed_in": "r²SCAN", "starting_structure": "a calculated one from the Alexandria database", "slab": {"atoms": 20, "thickness_A": 11.3, "surface_cell": {"a": 2.76, "b": 9.49, "gamma": 90.0}}}, "ground_state": {"method": "r²SCAN", "program": "dft", "energy_above_hull_meV_per_atom": 20, "magnetic_order": "ferromagnetic"}, "notes_on_the_results": {"notes": ["The cut breaks 15.3 Pt–Pt (2.76 Å), 7.6 Ag–Ag (2.76 Å), 7.6 Ni–Ni (2.76 Å), 7.6 Ni–Pt (2.59 Å) and 7.6 Pt–Ag (2.91 Å) bonds per nm², for the two new faces together."]}, "run_times": {"this_property": ["The learned potential PET-OMat, first guess at the structure, which DFT may not use (4 atoms): 9 s on 4 vCPUs (Intel Xeon).", "The learned potential PET-OMat, screening and relaxations of candidate slabs, 3 runs (at most 96 atoms): from 20 s (1 face) to 2.4 min (13 faces) on 16 vCPUs (AMD EPYC), summing to 3.4 min.", "r²SCAN relaxation in a fixed cell, 5 runs (spin-polarised, cell with vacuum): from 14 s (8 atoms, 196 k-points, 3 steps) to 4.8 min (40 atoms, 42 k-points, 4 steps) on 16 vCPUs (Intel Xeon), summing to 15 min.", "r²SCAN single point, 4 runs (spin-polarised): from 66 s (8 atoms, 400 k-points, cell with vacuum) to 3.0 min (4 atoms, 3,480 k-points) on 4 vCPUs (Intel Xeon), summing to 8.0 min.", "r²SCAN single point, 5 runs (spin-polarised): from 98 s (20 atoms, 120 k-points, cell with vacuum) to 7.1 min (40 atoms, 80 k-points, cell with vacuum) on 16 vCPUs (Intel Xeon), summing to 22 min.", "Together these used 11 vCPU-hours.", "These runs were for 5 cuts of its faces together."]}}